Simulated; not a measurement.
{"title": "Diffusion of Be through θ-TaN, by N vacancies", "series": ["Be in conducting nitrides, on a non-metal's site", "Guests in θ-TaN, on the N site"], "method": "Plane-wave PAW DFT in our DFT code, in a neutral periodic cell of the ideal crystal, of fixed size, at 0 K, with no zero-point energy or spin–orbit coupling. The learned potential PET-OMat-S 1.0 proposed starting structures, and gives none of the values. r²SCAN relaxed them with quicker settings: a 2×2×2 k-mesh, a smearing of 0.2 eV, coarser grids, larger cores for a host's late metals, and plane waves that fade out around 390 eV. r²SCAN's energies are single points at those structures, on a 6×6×6 mesh (interpolated from a coarser one) with that cutoff at 510 eV and a search for lower electronic and magnetic states, and are extrapolated from a smearing of 0.1 eV to none. PBEsol, RPBE and optB86b-vdW gave single points on the coarse mesh, with spin only where r²SCAN has moments and with those structures stretched to each one's own lattice, and take r²SCAN's correction for the mesh. Tantalum has 13 valence electrons.", "search": "The potential found 15 forms and tried 89 paths between them. r²SCAN then made 16 relaxations, screened the saddles that could matter by single points, and made 10 climbing-image elastic bands, from bent starts. No saddle's vibrations were calculated. The search allows one vacancy, within 5.2 Å of the guest, and at most one host atom on a wrong site, so it leaves out clusters of vacancies. This is diffusion through the perfect lattice, while in a real film grain boundaries are often much faster.", "definitions": "The migration barrier is the highest saddle of the lowest path found on which the guest can travel without end, over the defect's lowest form. The pair has to travel as a whole, so the vacancy must also get round the guest, or leave it and come back. A binding energy is positive where the two attract. The activation energies are the highest saddle over the lone guest on its site, with and without the cost of making the vacancy, and hold at low temperature while few guests are paired. But where a vacancy costs less than the binding energy, most guests on these sites are paired in equilibrium, so the one with equilibrium vacancies counts from the pair, and equals the migration barrier. Clusters aren't allowed for. A guest that prefers another sort of site has to pay that difference too. A removed host atom goes to a reservoir at either of two limits. Each is where the host meets that pure element (body-centred cubic Ta; N₂ gas) or, if that comes first, where the other element's vacancies cost nothing. Each method has its own limits, which are named as in r²SCAN. These are outer bounds, which ignore antisites, the host's other compounds and any that the guest would form. A relaxation volume is by how much the defect would swell the crystal at a fixed shape (which the bulk modulus also assumes), and directions are on the conventional cell's three axes.", "known_errors": "Against measurements, the main method's activation energies with equilibrium vacancies, taken at a pure element's chemical potential or midway between the two and not at these records' narrower limits, were 51% off on average (2.25 eV, and at worst 101% too high, for Mo in MoSi₂) for 10 cases in TiC, ZrC, NbC, NiAl, MoSi₂, TiSi₂, CoSi₂ and TiN, and 9 were too high. That misses our mark for the values. The other functionals erred alike. The cell's size and the search's limits explain a part. The rest, which wasn't tested, is probably that real samples are off stoichiometry, and diffuse by clusters of defects or along boundaries. So diffusion in a real film may be many decades faster. The barrier wasn't checked apart from the other terms. In tests, a final mesh 1.6 times as dense moved 9 barriers by 0.01 eV on average (0.4% of their size, and 0.03 eV at most), and 21 vacancies' formation energies by 0.03 eV on average (1.4% of their size, and 0.13 eV at most). Cells of twice the size moved 14 barriers by 0.09 eV on average (3.0% of their size, and 0.39 eV at most), and 12 vacancies' formation energies by 0.07 eV on average (2.3% of their size, and 0.29 eV at most). VASP in our DFT code's place moved 7 barriers by 0.01 eV on average (0.3% of their size, and 0.02 eV at most), and 4 vacancies' formation energies by 0.01 eV on average (0.3% of their size, and 0.02 eV at most). The search can miss a lower path or form. Of 53 routes that a test searched again, twice as hard and with other potentials, 4 ended with a saddle or a resting form over 0.1 eV lower, and 2 with one that much higher, by up to 23% of the barrier. Binding energies are less sure in proportion. The denser mesh moved 7 of them by 0.03 eV on average (9% of their size, and 0.06 eV at most), and the larger cells moved 10 by 0.04 eV (10%, and 0.14 eV at most).", "doubts": ["Some of these results are doubtful; see the notes after them."], "host": {"name": "θ-TaN", "structure": "WC type", "space_group": "P-6m2 (187)", "r²SCAN lattice constants, Å": [2.936, 2.936, 2.885], "r²SCAN bulk modulus, GPa": 357, "supercell": "128 sites, at least 11.54 Å from their images", "formation energy, eV per atom": {"r²SCAN": -1.33, "PBEsol": -1.33, "RPBE": -0.94, "optB86b-vdW": -1.33}, "r²SCAN mean Bader charges, e": {"Ta": 1.66, "N": -1.66}, "r²SCAN chemical potentials, in eV from the pure elements'": {"Ta-rich": {"Ta": 0.0, "N": -2.65}, "N-rich": {"Ta": -2.65, "N": 0.0}}}, "values": {"migration barrier, eV": {"r²SCAN": 3.87, "PBEsol": 3.49, "RPBE": 3.41, "optB86b-vdW": 3.51}, "vacancy's formation energy, eV": {"against pure N": {"r²SCAN": 5.17, "PBEsol": 5.04, "RPBE": 4.18, "optB86b-vdW": 5.05}, "Ta-rich": {"r²SCAN": 2.52, "PBEsol": 2.37, "RPBE": 2.29, "optB86b-vdW": 2.38}, "N-rich": {"r²SCAN": 5.17, "PBEsol": 5.04, "RPBE": 4.18, "optB86b-vdW": 5.05}}, "activation energy with equilibrium vacancies, eV": {"Ta-rich": {"r²SCAN": 5.55, "PBEsol": 5.14, "RPBE": 4.96, "optB86b-vdW": 5.15}, "N-rich": {"r²SCAN": 8.2, "PBEsol": 7.81, "RPBE": 6.85, "optB86b-vdW": 7.82}}, "binding energy of the lowest pair, eV": {"r²SCAN": 0.83, "PBEsol": 0.72, "RPBE": 0.74, "optB86b-vdW": 0.73}, "activation energy at a fixed concentration of vacancies, eV": {"r²SCAN": 3.03, "PBEsol": 2.77, "RPBE": 2.67, "optB86b-vdW": 2.77}, "r²SCAN binding energy of a pair 5.09 Å apart, partly with the quicker settings, eV": 0.43, "the path's highest hop that moves the guest": {"in which": "the guest moves 1.61 Å", "its top over the lowest pair, eV": {"r²SCAN": 0.85, "PBEsol": 0.79, "RPBE": 0.82, "optB86b-vdW": 0.8}}, "directions": "That barrier is for travel within the (0 0 1) plane or any equivalent. A vacancy that goes further than 5.2 Å from the guest wasn't tried, and might open more directions at that barrier.", "migration barrier in all three dimensions (an upper bound), eV": {"r²SCAN": 5.9, "PBEsol": 5.8, "RPBE": 5.44, "optB86b-vdW": 5.72}, "agreement": "r²SCAN, PBEsol, RPBE and optB86b-vdW put the migration barrier from 3.41 to 3.87 eV, a spread of 12% of r²SCAN's value."}, "rates": {"about": "Each is log₁₀ of a rate in s⁻¹, as ν exp(−E/kT) with that functional's energy. ν is 12 THz, the frequency in a sine-shaped well of the limiting hop's r²SCAN height, length and mass. That leaves out the entropy and the number of equivalent hops, which can add two or more decades, and an error of 0.1 eV is 0.75 decades at 400 °C.", "one pair's passages over the highest saddle": {"100 °C": {"r²SCAN": -39.1, "PBEsol": -34.0, "RPBE": -32.9, "optB86b-vdW": -34.2}, "400 °C": {"r²SCAN": -15.8, "PBEsol": -13.0, "RPBE": -12.4, "optB86b-vdW": -13.1}, "800 °C": {"r²SCAN": -5.1, "PBEsol": -3.3, "RPBE": -2.9, "optB86b-vdW": -3.4}}}, "the lowest form, in r²SCAN": {"form": "The guest is on a site of N, 0.08 Å from its centre. Empty site: N (2.9 Å from the guest).", "guest's nearest atoms' distances, Å": {"Ta": [2.24, 2.24, 2.26, 2.26, 2.3, 2.3]}, "guest's Bader charge, e": 1.06, "guest's Bader volume, Å³": 3.1, "guest's moment, μB": -0.05, "relaxation volume, Å³": 5.5, "atoms around the guest (x y z from it, Å)": "Ta -0.07 -1.68 -1.48; Ta -0.07 -1.68 1.48; Ta 1.46 0.92 -1.46; Ta 1.46 0.92 1.46; Ta -1.53 0.91 -1.45; Ta -1.53 0.91 1.45; N -0.05 0.06 -2.92; N -0.05 0.06 2.92; N 2.93 0.07 0.00; N -1.53 -2.52 0.00; N 1.44 2.62 0.00; N -3.01 0.06 0.00; N -1.54 2.61 0.00"}, "the highest saddle, in r²SCAN": {"on a hop in which": "an atom of N moves 2.95 Å", "that atom's nearest atoms' distances, Å": {"Ta": [2.05, 2.05, 2.32, 2.32, 2.32, 2.32], "N": [2.22]}, "guest's nearest atoms' distances, Å": {"Ta": [2.19, 2.19, 2.31, 2.31, 2.31, 2.31]}, "guest's Bader charge, e": 0.9, "guest's Bader volume, Å³": 3.7, "guest's moment, μB": 0.0, "relaxation volume, Å³": 7.5, "atoms around the guest (x y z from it, Å)": "Ta 0.00 -1.61 -1.49; Ta 0.00 -1.61 1.49; Ta 1.49 0.97 -1.47; Ta -1.49 0.97 -1.47; Ta 1.49 0.97 1.47; Ta -1.49 0.97 1.47; N 0.00 0.12 -2.94; N 0.00 0.12 2.94; N 2.97 0.11 0.00; N -2.97 0.11 0.00; N 0.00 -3.02 0.00; N -1.49 2.66 0.00; N 1.49 2.66 0.00"}, "path": {"about": "Energies here are r²SCAN's with the quicker settings, over form A, which is the lowest with the final ones. These hops can be repeated without end, and each round advances the guest by 2.54 Å along [2 1 0] on average.", "forms": {"A": {"energy, eV": 0.0, "form": "The guest is on a site of N, 0.08 Å from its centre. Empty site: N (2.9 Å from the guest)."}, "B": {"energy, eV": 1.99, "form": "The guest is on a site of N, 0.04 Å from its centre. Empty or shared sites: N (2.9 Å from the guest), N (2.9 Å from the guest). An atom of N lies off the sites, 1.63 Å from the guest."}, "C": {"energy, eV": 0.48, "form": "The guest lies off the sites, 1.68 Å from the nearest. Empty sites: N (1.7 Å from the guest), N (1.7 Å from the guest)."}}, "hops": [{"from": "A", "to": "B", "in which": "an atom of N moves 1.75 Å", "top, eV": 2.77}, {"from": "B", "to": "A", "in which": "an atom of N moves 1.75 Å", "top, eV": 2.77}, {"from": "A", "to": "C", "in which": "the guest moves 1.61 Å", "top, eV": 0.82}, {"from": "C", "to": "A", "in which": "the guest moves 1.61 Å", "top, eV": 0.82}, {"from": "A", "to": "A", "in which": "an atom of N moves 2.95 Å", "top, eV": 3.9}]}, "notes_on_the_results": {"doubts": ["In r²SCAN the guest and a vacancy on the N sites still attract by 0.43 eV when 5.09 Å apart. If that comes from the cell's size, that site's solution, binding and activation energies are off by up to as much."]}, "run_times": ["r²SCAN relaxation of the perfect supercell, in our DFT code (128 atoms): 56 s on 16 vCPUs (AMD EPYC).", "r²SCAN single points at the full cutoff, on the fine mesh with a search for lower electronic states, and on the coarse mesh, in our DFT code, 2 runs (127 to 128 atoms): 532 to 615 s each on 16 vCPUs (AMD EPYC).", "single points in PBEsol, RPBE, optB86b-vdW, in our DFT code, 2 runs (127 to 128 atoms): 117 to 130 s each on 8 vCPUs (AMD EPYC).", "relaxations of a reference crystal or molecule in each functional, in our DFT code, 8 runs (1 to 2 atoms): 5 to 23 s each on 8 vCPUs (AMD EPYC).", "a search for forms and paths with the learned potential PET-OMat-S 1.0, which only proposes structures (127 atoms): 1,206 s on 8 vCPUs (Intel Xeon).", "a stretch of the search for the lowest path, which is many r²SCAN relaxations and elastic bands, in our DFT code (127 atoms): 305 s on one H100.", "r²SCAN single points at the full cutoff, on the fine mesh with a search for lower electronic states, and on the coarse mesh, in our DFT code, 5 runs (127 to 128 atoms): 33 to 67 s each on one H100.", "single points in PBEsol, RPBE, optB86b-vdW, in our DFT code, 2 runs (127 to 128 atoms): 14 to 44 s each on one H100.", "a search for single sites' forms with the learned potential PET-OMat-S 1.0, which only proposes structures, 2 runs (127 to 128 atoms): 51 to 379 s each on 4 vCPUs (AMD EPYC).", "r²SCAN relaxations of one site, in our DFT code, 2 runs (127 to 128 atoms): 54 to 130 s each on 8 vCPUs (AMD EPYC, Intel Xeon 6975P-C)."]}